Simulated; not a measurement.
{"material": "rutile TiO₂ with 2 Sc for Ti and 2 interstitial Li in 8 formula units, in the lowest arrangement found, stress-free", "wanted": "its permittivity, soft modes and gap, as a capacitor's dielectric", "series": ["rutile TiO₂ with 2 Sc for Ti in 8 formula units, made neutral, in the lowest arrangement found, stress-free: what makes it neutral changes", "rutile TiO₂ with 2 M for Ti and 2 interstitial Li in 8 formula units, in the lowest arrangement found, stress-free: M changes", "rutile TiO₂ with n times 1 Sc for Ti and 1 interstitial Li, in the lowest arrangement found, stress-free: the share changes"], "method": "Plane-wave PAW DFT in VASP 6.6.1 (a patched build, r10), at 0 K and without spin, in a neutral periodic cell, Ti₆Sc₂Li₂O₁₆. It has a cutoff of 600 eV, mostly the GW potentials, a correction for Pulay stress, and 16 k-points, moved a quarter of a step off Γ. The learned potential PET-MAD relaxed all 82 distinct arrangements of the added and missing atoms. It then searched for distortions from 222 shaken starts, and PBEsol relaxed its lowest 3 minima and went on from the lowest. The arrangements had two searches, of which the second and longer favoured symmetric ones, and replaced the first only if PBEsol put it 3 meV per formula unit lower. As the cell repeats, its added Sc and Li atoms form an endless network of sites under 4.7 Å apart. Each functional relaxed the atoms and the lattice itself, and went on downhill wherever a vibration at Γ was unstable, alone or with a strain, whose stiffness was taken from the learned potential. So only distortions with this cell's period were tried. Force constants are by central differences: along all 75 directions in PBEsol, and along the soft and polar ones (9 in r²SCAN+rVV10 and 10 in the LDA) in the others, with PBEsol's between the rest. Optical permittivities and Born charges are by perturbation theory, which VASP doesn't have for meta-GGAs. So each permittivity that is labelled r²SCAN+rVV10 has that functional's structure and forces, but PBEsol's optical part and Born charges on that structure. For fields of 1 MV/cm, the atoms are relaxed at fixed strain under the field's forces on their zero-field Born charges, with the symmetry that the field leaves. Gaps are on a finer mesh through Γ. A hybrid's is for the r²SCAN+rVV10 structure, as PBEsol's gap there plus the hybrid's change from it on a coarse mesh. The dielectric-dependent hybrid is PBE0 with its share of exact exchange set to 1 over PBEsol's mean optical permittivity there.", "definitions": "Permittivities are relative and at fixed strain, for one domain with classical ions at 0 K, and have no part from moving walls, hopping defects or carriers. a, b and c are the conventional axes of the ideal rutile structure, as this cell deforms them. Where it shears them, values along a, b and c are along the three perpendicular directions that lie nearest to them. A mean is a third of the trace. A numerical range is for every force constant being 0.1 eV/Å² stiffer or softer, and a permittivity is given as over a value where a direction that carries a dipole is too flat to resolve. The permittivity between two fields is the change in electric displacement over the change in field, each applied to the relaxed cell. An axis's soft mode is the lowest transverse vibration that gives at least a tenth of the ions' permittivity along it, or else the one that gives most. Where several give about a tenth, a slight change in the forces can change which that is. A negative frequency is an imaginary one. A polar distortion is one that allows a polarisation which the ions on their ideal sites wouldn't, and may be only a dopant's off-centring. Shifts are from the nearest ideal sites, less the anions' mean shift. Their polarisation has no part from the electrons, and includes that of the atoms that move around a dopant or vacancy, which isn't ferroelectricity. Space groups hold within 0.012 Å, and coordinations are Hoppe's effective ones. A cell's framework is the bonds of the cations on Ti's sites, up to 1.3 times each one's mean length. The cell counts as its phase while it keeps most of the ideal framework's bonds, gains few others, and keeps roughly its shape, so it may be tilted, distorted, or rebuilt around a dopant.", "known_errors": ["Against measurements, where the first method is judged by marks that were set beforehand. In these checks alone, a cell with any polar distortion counts as having a 1/ε of 0, since none of the measured crystals is ferroelectric.", "1/ε of rutile, anatase, SnO₂ and GeO₂ at room temperature, in r²SCAN+rVV10, PBEsol and the LDA: 7 values are off by a mean 27%, 31% and 21%, or with signs −23%, −31% and −19% (mark 20%). That misses.", "1/ε of rutile, titanates and BaZrO₃ under 50 K, in r²SCAN+rVV10, PBEsol and the LDA: 6 values are off by a mean 32%, 49% and 31%, or with signs −27%, −49% and −2.7% (mark 20%). That misses.", "1/ε between undoped oxides or their axes, in r²SCAN+rVV10, PBEsol and the LDA: 20 changes are off by 23%, 24% and 26% of their mean size (mark 50%); the sign is right in 20, 20 and 20 of 20 (mark 80%). That passes. Scored again afterwards, with each polar cell's own permittivity: 20 changes are off by 24%, 26% and 26% of their mean size; the sign is right in 20, 19 and 20 of 20.", "1/ε with doping or alloying, in rutile, perovskites and MgO, where Al in rutile has only a sign, in r²SCAN+rVV10, PBEsol and the LDA: 7 changes are off by 132%, 122% and 136% of their mean size (mark 50%); the sign is right in 8, 5 and 7 of 10 (mark 80%). That misses. Scored again afterwards, with each polar cell's own permittivity: 7 changes are off by 62%, 72% and 63% of their mean size; the sign is right in 8, 6 and 7 of 10.", "SrTiO₃'s permittivity between ±1 MV/cm at room temperature, from a fit that is probably extrapolated, and which of two directions in rutile a field lowers more, in r²SCAN+rVV10, PBEsol and the LDA: 1 value is off by 39%, 54% and 17%, or with signs 39%, 54% and 17% (mark 30%); the sign is right in 1, 1 and 1 of 1 (mark 100%). That misses.", "Undoped oxides' soft modes at room temperature, in r²SCAN+rVV10, PBEsol and the LDA: 11 values are off by a mean 17%, 27% and 15%, or with signs −14%, −27% and −9% (mark 15%). That misses.", "Undoped oxides' lattice constants at room temperature, in r²SCAN+rVV10, PBEsol and the LDA: 12 values are off by a mean 0.2%, 0.3% and 1.2%, or with signs −0.2%, −0.3% and −1.2% (mark 0.5%). That passes.", "Undoped oxides' optical permittivity, which for the first method is PBEsol's on its structure, in r²SCAN+rVV10, PBEsol and the LDA: 7 values are off by a mean 15%, 16% and 15%, or with signs 15%, 16% and 15% (mark 10%). That misses.", "Undoped oxides' gaps, mostly optical ones, in HSE06, the dielectric-dependent hybrid, r²SCAN+rVV10, PBEsol and the LDA: 18 values are off by a mean 8%, 6%, 29%, 42% and 40%, or with signs −2.6%, 3.0%, −29%, −42% and −40% (mark 10%); 11 changes are off by 38%, 20%, 38%, 48% and 43% of their mean size (mark 50%); the sign is right in 10, 11, 10, 9 and 10 of 11 (mark 80%). That passes.", "Undoped rutile TiO₂ is much too soft here. Its permittivity in r²SCAN+rVV10 is about 270 along a and 440 along c, against a measured 90 and 167 at room temperature, and 115 and 251 at 4 K (Samara and Peercy). So it probably turns polar too readily with strain or dopants. In PBEsol even the stress-free crystal distorts, by its vibration at (½, ½, ¼), which the real one doesn't.", "A ferroelectric cell's permittivity is that of one frozen domain. So a dopant or strain that makes it more polar can lower it here, and yet raise it at room temperature, by bringing the Curie point nearer. No such permittivity has a check against measurements.", "A finer k-mesh moved a soft mode's force constant by up to 0.1 eV/Å² in rutile, anatase and SrTiO₃, which is about 3% of a permittivity of 100, and 30% of one of 1,000. Equivalent axes can differ by as much. Four cases were repeated whole on finer meshes, which moved their gaps by under 1%.", "In the first 63 repeats in Quantum ESPRESSO, with other potentials, PBEsol's 1/ε differed by a median 3%. Soft crystals differed more: KTaO₃'s permittivity was about 330 here and 2,500 there, and BaO's 109 and 75.", "A doped cell is one arrangement, and not an average over them. So the arrangement, and the cell's shape, can decide the sign of a change, and of a trend with the share.", "The learned potential slightly favours polar forms. Of the first 135 cells that were searched again from another seed, two ended lower, by 1 and 4 meV per formula unit. "], "doubts": ["Some of these results are doubtful; see the notes after them."], "static_permittivity_along_a_b_c": {"r²SCAN+rVV10": [40.2, 47.5, 71.2], "PBEsol": [44.2, 50.7, 81.2], "LDA": [38.6, 46.2, 80.3]}, "mean_static_permittivity": {"r²SCAN+rVV10": 53.0, "PBEsol": 58.7, "LDA": 55.0}, "principal_static_permittivities": {"r²SCAN+rVV10": [24.5, 63.3, 71.2], "PBEsol": [27.2, 67.7, 81.2], "LDA": [25.4, 59.4, 80.3]}, "optical_permittivity_along_a_b_c": {"PBEsol on the r²SCAN+rVV10 structure": [5.69, 5.84, 6.59], "PBEsol": [5.63, 5.76, 6.54], "LDA": [5.79, 5.95, 6.75]}, "along c (the most polarisable axis in PBEsol)": {"static_permittivity's_numerical_range": {"r²SCAN+rVV10": [67.3, 76.6], "PBEsol": [75.1, 90.5], "LDA": [76.2, 85.4]}, "permittivity_between_fields_of_±1_MV_per_cm": {"r²SCAN+rVV10": 74.0, "PBEsol": 85.9, "LDA": 81.5}, "polarisation_gained_in_each_field_uC_per_cm2": {"r²SCAN+rVV10": [5.7, 7.23], "PBEsol": [6.41, 8.64], "LDA": [6.44, 7.82]}, "energy_stored_in_each_field_J_per_cm3": {"r²SCAN+rVV10": [2.79, 3.79], "PBEsol": [3.1, 4.61], "LDA": [3.11, 4.04]}}, "soft_mode_along_a_b_c_per_cm": {"r²SCAN+rVV10": [193, 208, 87], "PBEsol": [172, 197, 78], "LDA": [197, 211, 93]}, "its_share_of_the_ions'_permittivity": {"r²SCAN+rVV10": [0.28, 0.65, 0.21], "PBEsol": [0.24, 0.66, 0.23], "LDA": [0.19, 0.7, 0.21]}, "the_cell's_lowest_and_highest_optical_vibration_per_cm": {"PBEsol": [78, 798]}, "gap_eV": {"r²SCAN+rVV10": 2.88, "PBEsol": 2.5, "LDA": 2.45, "HSE06": 4.11, "dielectric-dependent hybrid": 4.05}, "dielectric-dependent_hybrid's_share_of_exact_exchange": 0.166, "space_group": {"r²SCAN+rVV10": "C2, with a polar distortion", "PBEsol": "C2, with a polar distortion", "LDA": "C2, with a polar distortion"}, "a_b_c_A": {"r²SCAN+rVV10": [4.707, 4.802, 2.992], "PBEsol": [4.728, 4.815, 2.982], "LDA": [4.658, 4.758, 2.958]}, "angles_deg": {"r²SCAN+rVV10": [90.0, 90.0, 87.1], "PBEsol": [90.0, 90.0, 86.7], "LDA": [90.0, 90.0, 87.5]}, "volume_per_formula_unit_A3": {"r²SCAN+rVV10": 33.78, "PBEsol": 33.89, "LDA": 32.74}, "mean_polar_shift_of_Ti_along_a_b_c_A": {"r²SCAN+rVV10": [0.0, 0.0, 0.053], "PBEsol": [0.0, 0.0, 0.055], "LDA": [0.0, 0.0, 0.037]}, "polarisation_of_the_ions'_shifts_by_formal_charges_uC_per_cm2": {"r²SCAN+rVV10": 5.6, "PBEsol": 5.8, "LDA": 3.2}, "what_explains_them_in_r²SCAN+rVV10": {"by_element": {"Ti": {"mean_bond_A": 1.933, "shortest_bond_A": 1.796, "coordination": 5.3, "largest_shift_A": 0.36, "mean_PBEsol_born_charge_along_a_b_c_e": [5.2, 5.55, 6.4]}, "Sc": {"mean_bond_A": 2.106, "shortest_bond_A": 2.066, "coordination": 5.9, "largest_shift_A": 0.08, "mean_PBEsol_born_charge_along_a_b_c_e": [4.17, 4.16, 5.03]}, "O": {"largest_shift_A": 0.19, "mean_PBEsol_born_charge_along_a_b_c_e": [-2.61, -2.74, -3.15]}, "Li": {"mean_bond_A": 1.906, "shortest_bond_A": 1.825, "coordination": 4.3, "largest_shift_A": 0.53, "mean_PBEsol_born_charge_along_a_b_c_e": [1.09, 1.09, 0.94]}}, "framework's_bonds": {"ideal": 48, "lost": 2, "new": 0}, "valence_edge": {"over_the_mean_potential_at_the_oxygen_cores_eV": 122.32, "elements'_shares": {"O": 0.98}}, "conduction_edge": {"over_the_mean_potential_at_the_oxygen_cores_eV": 125.2, "elements'_shares": {"Ti": 0.91, "O": 0.06}}}, "changes": {"from": "rutile TiO₂, stress-free", "1000 over the mean static permittivity": {"r²SCAN+rVV10": 15.8, "PBEsol": 14.9, "LDA": 14.1, "methods_agree_on_the_sign": "yes"}, "the permittivity between fields of ±1 MV/cm along the most polarisable axis": {"r²SCAN+rVV10": -230.0, "PBEsol": -329.1, "LDA": -190.5, "methods_agree_on_the_sign": "yes"}, "the gap, in eV": {"r²SCAN+rVV10": 0.67, "PBEsol": 0.63, "LDA": 0.61, "HSE06": 0.71, "dielectric-dependent hybrid": 1.05, "methods_agree_on_the_sign": "yes"}}, "r²SCAN+rVV10_structure": {"cell_A": [[4.826, 4.924, 0.0], [4.585, -4.678, 0.0], [-4.706, -0.123, -5.985]], "fractional_positions": {"Ti": "0.3816 0.8836 0.7368; 0.1428 0.6270 0.2507; 0.8552 0.3532 0.7368; 0.6080 0.1237 0.2507; 0.9560 0.9965 0.0136; 0.5576 0.5171 0.0136", "Sc": "0.2432 0.2596 0.5076; 0.7645 0.7480 0.5076", "O": "0.3752 0.1908 0.7786; 0.4009 0.5906 0.7768; 0.0812 0.7428 0.5195; 0.4440 0.7659 0.5027; 0.1330 0.3177 0.2334; 0.1028 0.9219 0.2458; 0.1877 0.5214 0.0073; 0.9034 0.0878 0.7786; 0.8759 0.6861 0.7768; 0.5587 0.2368 0.5027; 0.9383 0.2767 0.5195; 0.6005 0.4157 0.2334; 0.3196 0.9860 0.0073; 0.6951 0.0174 0.0103; 0.6430 0.8239 0.2458; 0.8151 0.4929 0.0103", "Li": "0.2427 0.2427 0.9853; 0.1742 0.6742 0.8484"}}, "notes_on_the_results": {"doubts": ["In r²SCAN+rVV10, PBEsol and the LDA the cell is polar, so its permittivity may be a frozen ferroelectric's, and far from that at room temperature."]}, "run_times": ["a search with the learned potential PET-MAD, 2 runs (26 atoms): 201 to 263 s each on 16 vCPUs (AMD EPYC).", "a search with the learned potential PET-MAD, 2 runs (26 atoms): 182 to 260 s each on 32 vCPUs (AMD EPYC, Intel Xeon).", "PBEsol relaxation in VASP, 12 runs (26 atoms): 147 to 1,246 s each on 16 vCPUs (AMD EPYC, Intel Xeon).", "PBEsol forces on displaced atoms in VASP, 12 runs (26 atoms): 662 to 1,647 s each on 16 vCPUs (AMD EPYC, Intel Xeon).", "r²SCAN+rVV10 relaxation in VASP, 2 runs (26 atoms): 1,133 to 1,622 s each on 16 vCPUs (AMD EPYC, Intel Xeon).", "PBEsol permittivity and Born charges by perturbation theory in VASP, 3 runs (26 atoms): 841 to 1,646 s each on 16 vCPUs (AMD EPYC, Intel Xeon).", "r²SCAN+rVV10 forces on displaced atoms in VASP, 9 runs (26 atoms): 566 to 1,166 s each on 16 vCPUs (AMD EPYC, Intel Xeon).", "r²SCAN+rVV10 relaxation under constant forces in VASP, 2 runs (26 atoms): 1,496 to 2,200 s each on 16 vCPUs (AMD EPYC, Intel Xeon).", "r²SCAN+rVV10 levels on a fine mesh in VASP (26 atoms): 471 s on 16 vCPUs (AMD EPYC).", "PBEsol relaxation under constant forces in VASP, 2 runs (26 atoms): 406 to 414 s each on 16 vCPUs (AMD EPYC, Intel Xeon).", "PBEsol levels on a fine mesh in VASP, 3 runs (26 atoms): 178 to 432 s each on 16 vCPUs (AMD EPYC, Intel Xeon).", "LDA relaxation in VASP, 2 runs (26 atoms): 491 to 545 s each on 16 vCPUs (AMD EPYC, Intel Xeon).", "LDA forces on displaced atoms in VASP, 5 runs (26 atoms): 157 to 938 s each on 16 vCPUs (AMD EPYC, Intel Xeon).", "LDA permittivity and Born charges by perturbation theory in VASP (26 atoms): 1,454 s on 16 vCPUs (AMD EPYC).", "LDA relaxation under constant forces in VASP, 2 runs (26 atoms): 314 to 502 s each on 16 vCPUs (AMD EPYC, Intel Xeon).", "LDA levels on a fine mesh in VASP (26 atoms): 234 s on 16 vCPUs (Intel Xeon).", "HSE06 single point in VASP, 2 runs (26 atoms): 794 to 795 s each on 32 vCPUs (AMD EPYC, Intel Xeon).", "dielectric-dependent hybrid single point in VASP (26 atoms): 829 s on 32 vCPUs (Intel Xeon)."]}